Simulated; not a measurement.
{"formula": "LiAgP2", "space_group": "Cc", "property": "relaxed structure and formation energy", "method": {"name": "r²SCAN", "program": "dft", "known_error": "On compounds other than oxides and halides in our tests, it missed measured formation enthalpies by 0.06 eV per atom and volumes by 1.6% on average. Its competing phases and elements may have used any of our builds. Put on one zero, their energies agreed within 0.13 meV per atom in nine of ten, but about one magnetic run in fifty ended in another state."}, "notes": ["DFT took every step of the relaxation. No distortion of lower symmetry was looked for, except any that an order of spins or orbitals brings, so the crystal may be unstable against one.", "The hull is built from a list of measured and predicted phases of these elements, in the same method. Most of those were relaxed by a learned potential and then loosely by DFT, which in a few left the potential's cell as it was.", "In our tests the cohesive energies of 22 transition metals missed by 0.4 eV per atom on average, and a compound carries its elements' errors in proportion.", "A label such as P1 counts that element's sites, in the structure's order.", "The formation energy is relative to bcc Li, fcc Ag and black P (measured enthalpies usually start from red P or else from white P, which lies higher).", "Our list of phases has no other structure of this formula, so none was compared."], "caution": "Some of these results are doubtful; see the notes after them.", "structure": {"cell": {"a": 6.886, "b": 9.22, "c": 5.457, "beta": 124.29}, "sites": [["Li", "4a", 0, 0.2398, 0], ["Ag", "4a", 0.235, 0.0799, 0.7286], ["P", "4a", 0.1631, 0.3955, 0.4969], ["P", "4a", 0.3074, 0.3962, 0.9683]], "relaxed_in": "r²SCAN", "before_relaxation": {"source": "a calculated one from the Open Quantum Materials Database", "space_group": "Cc", "cell": {"a": 6.546, "b": 9.402, "c": 5.4, "beta": 120.89}, "sites": [["Li", "4a", 0, 0.2056, 0], ["Ag", "4a", 0.1582, 0.0909, 0.6104], ["P", "4a", 0.095, 0.3958, 0.3946], ["P", "4a", 0.2213, 0.3917, 0.8554]]}}, "values": {"formation_energy_eV_per_atom": -0.273, "energy_above_hull_meV_per_atom": 82, "cohesive_energy_eV_per_atom": 3.08, "band_gap_eV": 0.27, "gap_is_direct": false, "least_direct_gap_eV": 0.8, "density_g_per_cm3": 4.1, "volume_Å3_per_atom": 17.89, "magnetic_order": "none", "dimensions_of_bonding": 3, "is_polar": true, "nearest_neighbours_Å": {"P–P": 2.17, "Ag–P": 2.45, "Li–P": 2.63}, "neighbours": {"Li": "4 P at 2.63 to 2.72 Å, 2 Li at 2.96 Å and 3 Ag (1 at 3.11, 1 at 3.20 and 1 at 3.25 Å)", "Ag": "4 P (2 at 2.45, 1 at 3.10 and 1 at 3.12 Å, the nearest two 169° apart), 2 Ag at 3.10 Å and 3 Li (1 at 3.11, 1 at 3.20 and 1 at 3.25 Å) [4 more P at 3.71 to 3.79 Å]", "P1": "2 P at 2.17 and 2.21 Å (99° apart), 2 Ag at 2.45 and 3.10 Å and 2 Li at 2.63 and 2.69 Å", "P2": "2 P at 2.17 and 2.21 Å (99° apart), 2 Ag at 2.45 and 3.12 Å and 2 Li at 2.65 and 2.72 Å"}, "lowest_mixture_of_other_formulas": [{"formula": "LiP2", "space_group": "P2_1/c", "share_of_atoms": 0.75, "formation_energy_eV_per_atom": -0.474, "structure_is_by_analogy": true}, {"formula": "Ag", "share_of_atoms": 0.25}], "energy_above_that_mixture_meV_per_atom": 82}, "notes_on_the_results": {"notes": ["With a gap as narrow as this crystal's, r²SCAN can put the wrong valley lowest, as it does in Ge.", "The crystal's relaxation moved far from the starting structure.", "Through its 4 P, Li shares edges with 2 Li and 2 Ag, and corners with 4 Ag. Through its 4 P, Ag shares edges with 2 Li and 2 Ag, and corners with 4 Li.", "No moments survive from a start with parallel spins.", "The band gap is indirect, from Γ to a point near k = (0.8, 0, −0.51). The least direct gap lies at a point near k = (0.04, 0, 0.11). Here k is in the reciprocal axes of the conventional cell.", "In r²SCAN, a gap as narrow as this crystal's is often half the real one, or less."]}, "run_times": {"relaxation_and_ground_state": ["The learned potential PET-MAD, first guess at the structure, which DFT may not use (8 atoms): 19 s on 4 vCPUs (AMD EPYC).", "r²SCAN single point, 9 runs (8 atoms): from 7 s (90 k-points, light settings) to 20 s (256 k-points) on 4 vCPUs (Intel Xeon), summing to 1.9 min.", "r²SCAN relaxation, 2 runs (8 atoms, 150 k-points): 13 s (7 steps) and 16 s (8 steps) on 16 vCPUs (Intel Xeon).", "r²SCAN relaxation (8 atoms, 80 k-points, 8 steps): 18 s on 4 vCPUs (Intel Xeon).", "r²SCAN single point with band energies (8 atoms, 168 k-points, bands at 251 k-points): 12 s on 16 vCPUs (Intel Xeon).", "r²SCAN single point with band energies, 2 runs (8 atoms, 168 k-points): 11 s (bands at 26 k-points) and 17 s (bands at 39 k-points) on 4 vCPUs (Intel Xeon).", "Together these used 23 vCPU-minutes."]}}